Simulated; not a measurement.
{"formula": "Mn2Co2Pd2GaAl", "space_group": "P-4m2", "property": "relaxed structure and formation energy", "method": {"name": "r²SCAN", "program": "dft", "known_error": "On magnetic metals in our tests, it missed measured formation enthalpies by 0.08 eV per atom and volumes by 2% on average. Its competing phases and elements may have used any of our builds. Put on one zero, their energies agreed within 0.13 meV per atom in nine of ten, but about one magnetic run in fifty ended in another state."}, "notes": ["A learned potential took the relaxation's first steps, and DFT finished it. No distortion of lower symmetry was looked for, except any that an order of spins or orbitals brings, so the crystal may be unstable against one.", "The hull is built from a list of measured and predicted phases of these elements, in the same method. Most of those were relaxed by a learned potential and then loosely by DFT, which in a few left the potential's cell as it was.", "In our tests the cohesive energies of 22 transition metals missed by 0.4 eV per atom on average, and a compound carries its elements' errors in proportion.", "The states at the Fermi level are averaged over about 0.1 eV.", "A label such as Mn1 counts that element's sites, in the structure's order.", "Our list of phases has no other structure of this formula, so none was compared.", "r²SCAN puts the magnetic metals Cr, Fe and Co too low in energy beside many of their compounds, so one that has been made can seem unstable, most of all where that element is among its competing phases. In our tests, the formation energies of CoSb, Co₂P, Zr₂Co, HfCo₂, FeGe, FeSi and Cr₃Si lay about 0.1 to 0.2 eV per atom above measured ones, but those of Pt's alloys with Cr or Fe (CrPt₃, FePt, FePt₃ and Fe₃Pt) lay about as far below.", "r²SCAN can give a metal moments that are too large, or that the real one lacks, and can choose the wrong order."], "values": {"formation_energy_eV_per_atom": -0.472, "energy_above_hull_meV_per_atom": 18, "cohesive_energy_eV_per_atom": 4.29, "band_gap_eV": 0.0, "states_at_fermi_level_per_eV_per_atom": 0.26, "unenhanced_sommerfeld_coefficient_mJ_per_K2_per_mol_of_atoms": 0.61, "density_g_per_cm3": 8.43, "volume_Å3_per_atom": 13.23, "magnetic_order": "ferromagnetic", "kind_of_order_is_decided_in_this_method": true, "net_moment_μB_per_formula_unit": 10.25, "dimensions_of_bonding": 3, "is_polar": false, "nearest_neighbours_Å": {"Mn–Pd": 2.57, "Pd–Al": 2.57, "Co–Ga": 2.58, "Mn–Co": 2.58}, "neighbours": {"Mn1": "4 Co at 2.58 Å, 4 Pd at 2.59 Å, 2 Al at 2.98 Å and 4 Ga at 2.98 Å", "Mn2": "4 Pd at 2.57 Å, 4 Co at 2.58 Å, 2 Ga at 2.98 Å and 4 Al at 2.98 Å", "Co": "4 Mn at 2.58 Å, 2 Ga at 2.58 Å, 2 Al at 2.58 Å and 6 Pd (1 at 2.96, 4 at 2.98 and 1 at 2.99 Å)", "Pd": "4 Mn (2 at 2.57 and 2 at 2.59 Å), 2 Al at 2.57 Å, 2 Ga at 2.59 Å and 6 Co (1 at 2.96, 4 at 2.98 and 1 at 2.99 Å)", "Ga": "4 Co at 2.58 Å, 4 Pd at 2.59 Å and 6 Mn at 2.98 Å", "Al": "4 Pd at 2.57 Å, 4 Co at 2.58 Å and 6 Mn at 2.98 Å"}, "lowest_mixture_of_other_formulas": [{"formula": "PdAl", "space_group": "P2_13", "share_of_atoms": 0.25, "formation_energy_eV_per_atom": -0.926, "structure_is_from": "the Materials Project"}, {"formula": "MnCo2", "space_group": "Cmmm", "share_of_atoms": 0.25, "formation_energy_eV_per_atom": -0.151, "structure_is_from": "our own calculations"}, {"formula": "Mn2Co", "space_group": "I4/mmm", "share_of_atoms": 0.25, "formation_energy_eV_per_atom": -0.227, "structure_is_from": "our own calculations"}, {"formula": "PdGa", "space_group": "P2_13", "share_of_atoms": 0.25, "formation_energy_eV_per_atom": -0.656, "structure_is_from": "the Materials Project"}], "energy_above_that_mixture_meV_per_atom": 18}, "structure": {"cell": {"a": 4.217, "c": 5.951}, "sites": [["Mn", "1a", 0, 0, 0], ["Mn", "1c", 0.5, 0.5, 0.5], ["Co", "2g", 0, 0.5, 0.2497], ["Pd", "2g", 0, 0.5, 0.7478], ["Ga", "1b", 0.5, 0.5, 0], ["Al", "1d", 0, 0, 0.5]], "relaxed_in": "r²SCAN", "before_relaxation": {"source": "a calculated one from the Open Quantum Materials Database", "space_group": "P-4m2", "cell": {"a": 4.228, "c": 5.983}, "sites": [["Mn", "1a", 0, 0, 0], ["Mn", "1c", 0.5, 0.5, 0.5], ["Co", "2g", 0, 0.5, 0.2505], ["Pd", "2g", 0, 0.5, 0.7484], ["Ga", "1b", 0.5, 0.5, 0], ["Al", "1d", 0, 0, 0.5]]}}, "notes_on_the_results": {"notes": ["The formation energy is relative to antiferromagnetic δ-Mn (lower in r²SCAN than its usual form), ferromagnetic fcc Co (lower in r²SCAN than its usual form), fcc Pd (ferromagnetic in r²SCAN, unlike the real metal; the moments lower that metal by about 10 meV per Pd atom), α-Ga and fcc Al."]}, "run_times": {"relaxation_and_ground_state": ["The learned potential PET-OMat, first guess at the structure, which DFT may not use (8 atoms): 8 s on 4 vCPUs (AMD EPYC).", "r²SCAN single point, 8 runs (8 atoms, spin-polarised): from 9 s (96 k-points) to 35 s (810 k-points) on 4 vCPUs (AMD EPYC), summing to 2.2 min.", "r²SCAN single point, 8 runs (16 atoms, spin-polarised): from 7 s (144 k-points, light settings) to 37 s (384 k-points) on 16 vCPUs (AMD EPYC), summing to 2.2 min.", "r²SCAN relaxation, 3 runs (spin-polarised): from 11 s (8 atoms, 392 k-points, 5 steps) to 42 s (16 atoms, 225 k-points, 6 steps) on 16 vCPUs (AMD EPYC), summing to 85 s.", "r²SCAN single point with band energies (8 atoms, 810 k-points, bands at 207 k-points, spin-polarised): 30 s on 16 vCPUs (AMD EPYC).", "Together these used 75 vCPU-minutes."]}}